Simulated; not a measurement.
{"film": "amorphous Ga–Zn oxide (Ga:Zn = 1:2)", "defect": "one H in an oxygen vacancy", "method": "Plane-wave PAW DFT in VASP 6.6.1, with the potentials In_d, Ga_d_GW, Zn, O and H, at 450 eV, in a periodic amorphous cell of about 72 metal atoms, made self-consistent at the one k-point (¼, ¼, ¼). Each run begins with a rough one in PBEsol, which in a charged cell gives a BRMIX warning, as it starts from neutral atoms. Every run is a single point at a structure that r²SCAN relaxed in our DFT code, in a cell that a learned potential had quenched. A defect's structure is a minimum from a search about one site. It needn't be the lowest there, nor its charge the stable one. The cell has one defect for about 100 O, and a uniform background cancels any charge. Its O are matched to the perfect film's by the least movement, which also names any vacant site, and a distance from the defect is from the nearest of that site and its H. r²SCAN and LAK are meta-GGAs, and HSE06 is a screened hybrid. A shift is a core electron's binding energy, as XPS sees it, less its element's mean in the perfect cell. An initial-state shift has no hole, and is that of the depth of r²SCAN's 1s level, for the metals too. A shift with the hole comes from the cost in total energy of taking an electron from one atom's O 1s, In 3d, Ga 2p or Zn 2p shell and out of the cell, while the valence electrons relax, without spin, and the atoms and the other core electrons are held. That cost less the 1s level's depth is set against its mean over eight O, or two atoms of that metal, drawn at random from the perfect cell, and the difference is added to the initial-state shift. A defect's cell is aligned with the perfect one on the levels of the half of the atoms that lie furthest from the defect. The atoms described are any hydroxyl's O, the nearest metal to any H on metal and, where electrons are trapped, the nearby metal or pair of metals whose spheres gain most s electrons in r²SCAN. Beside an H, those must also match the metals that hold the electrons in our DFT code. If that leaves no O or no metal, the most changed one is added, which is that within 4 Å whose 1s level the defect moves most, up or down. In, Ga and Zn count as bonded to O within 2.65, 2.35 and 2.5 Å, and to H within 2.45, 2.2 and 2.25, and H to O within 1.3.", "film's_making": "The film is modelled by 7 cubic, periodic and stoichiometric cells of 156 atoms, with no surface and no hydrogen of their own. A learned potential cooled each from a melt, at 30 K/ps from 1,900 to 700 K, at no pressure. Most compositions were cooled more slowly, but those like this one then tend to crystallise. 1 more of this film's cells was dropped for beginning to crystallise. r²SCAN relaxed the cells to zero pressure, though a cube keeps a shear stress of about 1 GPa, and aged them: it put a vacancy (neutral, and +2) or a proton at each O, or a hydride beside each metal atom, relaxed, undid that and relaxed again, and kept any form that was over 0.04 eV lower with no O–O or metal–metal bond. A wider search can still find lower ones. A sputtered or ALD film isn't made so, and its structure may differ.", "known_errors": "An initial-state shift can have the wrong sign beside a defect: in our first 450 or so defects, r²SCAN's hole added 0.4 to 1.0 eV at a hydroxyl, and took 0.3 to 1.0 eV from a metal with trapped electrons, 0.2 ± 0.1 from a hydride's metal and 0.1 ± 0.2 from an O beside a vacancy. Beside a charged defect that was alone, with no free carriers, the shifts would be roughly 0.2 eV higher for each positive charge and lower for each negative one, which can be 100% of them, and that isn't added. The few drawn atoms leave the zero of the shifts with a hole unsure by about 0.04 eV, or 8% of a shift of 0.5 eV. In five defects' cells, a cutoff of 600 eV or four k-points moved r²SCAN's shifts by at most 0.01 eV, or 2% of their mean size. Between gases, such shifts were within about 5% of those of PySCF with all electrons, though each metal had only two or three gases. No larger cell was tried, and no second code has repeated a film.", "lab_check": "Against hydroxyls' measured O 1s shifts in eight crystalline hydroxides and oxyhydroxides, r²SCAN's were 14% (0.16 eV) off on average, mostly too small, which passes our bar of 25%. LAK's and HSE06's were 12% off. In amorphous InGaZnO₄, ZnGa₂O₄ and ZnAl₂O₄, seven separations of O 1s from a metal's line, less the same in that metal's own oxide, were 92% (0.23 eV) off in r²SCAN, which misses that bar, though the sources themselves scatter by 0.1 to 0.3 eV. The shifts of metal–metal bonds in GaSe and InSe had the right sign and were 33% too small, but are too few for a test. No shift at a vacancy or a hydride was checked.", "series": "XPS shifts: single H atoms in oxygen vacancies in amorphous Ga–Zn oxide (Ga:Zn = 1:2)", "cell": {"name": "cell 7, site 140", "atoms_with_no_defect": "Ga24 Zn48 O84", "side_Å": 12.62, "film's_density_g/cm³": 5.14}, "charge": "+1", "hydrogen_is": "H on metal", "metals_about_the_vacant_site_in_the_perfect_film": "GaZn2", "atoms_within_4_Å_of_the_defect_or_described_below,_by_their_numbers_in_this_cell,_xyz_in_Å": "the vacant site: 0.16 0.11 -0.21; H 155: 0.00 0.00 0.00; Ga 9: -1.27 1.08 0.18; Zn 25: 0.88 -1.06 1.07; Zn 71: 1.63 0.77 -2.19; O 82: -1.33 1.54 1.92; O 105: -1.23 2.60 -0.87; O 143: -0.03 0.59 -3.12; O 113: -2.96 0.36 -0.03; O 145: 2.40 -1.00 -1.91; O 140: 1.38 -2.72 0.17; O 126: -1.83 -1.51 -1.95; O 115: 2.60 -0.41 1.80; O 79: 2.03 2.48 1.15; Zn 24: 0.35 2.63 2.06; O 89: 0.49 -1.52 2.98; Ga 2: -0.61 -1.21 -3.26; Zn 27: -1.46 2.03 -2.70; O 112: 2.57 2.33 -1.81; Ga 15: 1.80 -2.83 -1.61; Ga 1: -3.31 -0.47 -1.64; O 131: -2.67 -1.38 2.25; Zn 45: 1.55 0.01 3.52; O 95: 0.44 -2.72 -2.88; Zn 28: 3.49 1.27 1.57", "atoms": [{"line": "O 1s of atom 143", "is": "the most changed O within 4 Å", "neighbours_(and_how_many_O_each_metal_has)": "Ga at 1.89 Å (4 O), Zn at 1.91 Å (3 O), Zn at 2.08 Å (4 O), Zn at 2.11 Å (4 O)", "from_the_defect_Å": 2.95, "in_the_perfect_film": "Ga at 1.88 Å (4 O), Zn at 2.02 Å (4 O), Zn at 2.04 Å (4 O), Zn at 2.07 Å (4 O)", "moved_from_there_Å": 0.03, "initial-state_shift_in_r²SCAN_eV": 0.67, "of_which_the_change_from_the_perfect_film_eV": 0.27, "shift_with_the_hole_eV": {"r²SCAN": 0.67, "LAK": 0.69, "HSE06": 0.69}}, {"line": "Ga 2p of atom 9", "is": "the nearest metal to an H on metal", "neighbours": "O at 1.80, 1.84 and 1.85 Å; H at 1.68 Å; nearest metal Zn at 2.93 Å", "from_the_defect_Å": 1.68, "in_the_perfect_film": "O at 1.82, 1.82, 1.85 and 1.86 Å; nearest metal Zn at 2.89 Å", "moved_from_there_Å": 0.11, "initial-state_shift_in_r²SCAN_eV": 0.3, "of_which_the_change_from_the_perfect_film_eV": 0.77, "shift_with_the_hole_eV": {"r²SCAN": 0.1, "LAK": 0.1, "HSE06": 0.11}}], "other_atoms_within_4_Å": {"columns": "the atom (and its neighbours), its distance from the defect in Å, its initial-state shift in r²SCAN, and the change in that from the perfect film, in eV", "rows": ["Zn 25 (3 O and 1 H, was 4 O) 1.75 0.77 0.86", "Zn 71 (3 O, was 4 O) 2.55 0.93 1.04", "O 82 (GaZn2) 2.79 -0.40 0.12", "O 105 (GaZn2) 2.92 0.13 0.27", "O 113 (Ga3) 2.99 0.30 0.16", "O 145 (GaZn3) 3.02 0.41 0.24", "O 140 (GaZn2) 3.05 0.10 0.13", "O 126 (Ga2Zn) 3.07 0.13 0.17", "O 115 (Zn4) 3.18 -0.23 0.20", "O 79 (GaZn2) 3.31 -0.24 0.06", "Zn 24 (4 O) 3.36 -0.46 -0.05", "O 89 (GaZn3) 3.38 -0.32 0.03", "Ga 2 (4 O) 3.41 0.36 0.07", "Zn 27 (4 O) 3.53 0.08 0.06", "O 112 (GaZn2) 3.65 0.20 0.07", "Ga 15 (4 O) 3.65 0.27 0.10", "Ga 1 (4 O) 3.73 0.08 0.09", "O 131 (GaZn2) 3.75 -0.40 0.05", "Zn 45 (4 O) 3.85 -0.15 0.05", "O 95 (Ga2Zn2) 3.90 0.32 -0.02", "Zn 28 (4 O) 3.95 -0.16 0.03"]}, "initial-state_shifts_in_r²SCAN_of_the_cell's_83_O": {"mean_change_from_the_perfect_film_of_the_13_within_4_Å_eV": 0.14, "greatest_eV": {"here": 1.24, "at_the_same_sites_in_the_perfect_film": 1.23}, "number_over_+0.8_eV": {"here": 2, "at_the_same_sites_in_the_perfect_film": 1}}, "rough_addition_to_the_shifts_beside_the_defect_if_it_were_alone,_with_no_background_or_free_carriers,_as_a_point_charge_in_the_film's_calculated_static_permittivity_eV": 0.25, "mean_seconds_for_one_hole_on_16_vCPUs,_with_the_last_two_starting_from_r²SCAN's_orbitals": {"the start in PBEsol": 202, "r²SCAN": 292, "LAK": 286, "HSE06": 2066}, "run_times": ["r²SCAN ground state, with core levels and field gradients, in VASP, 2 runs (156 atoms): 345 to 470 s each on 16 vCPUs (AMD EPYC).", "single points with a core hole in r²SCAN, then LAK, then HSE06, in VASP, 2 runs (156 atoms): 2,575 to 3,117 s each on 16 vCPUs (AMD EPYC, Intel Xeon).", "LAK ground state, with core levels and field gradients, in VASP (156 atoms): 636 s on 16 vCPUs (AMD EPYC).", "HSE06 ground state, with core levels and field gradients, in VASP (156 atoms): 2,895 s on 16 vCPUs (AMD EPYC)."]}